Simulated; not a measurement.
{"formula": "La3AsTe6", "space_group": "Cmc2_1", "property": "refractive index and optical absorption", "method": {"name": "r²SCAN+rVV10 by independent particles, moved to HSE06's gap, without excitons, local fields, phonons or spin–orbit coupling", "program": "dft", "known_error": "In our tests on 54 crystals with direct gaps over 1.2 eV, it missed the refractive index measured below the gap by 3% on average, while Abbe numbers were about a quarter too high, and absorption near the edge was often only half the measured."}, "notes": ["The onsets share the error of HSE06's gap. In our tests on 150 semiconductors to which it gave 1 to 4 eV, HSE06 missed the measured gap by 0.3 eV on average, and was up to about 1 eV too narrow in ionic ones.", "Coordinates of k are in the reciprocal axes of the conventional cell.", "The remaining notes are on the crystal's structure and ground state.", "Without spin–orbit coupling, a narrow gap in r²SCAN+rVV10 of a compound of Sb, Te, Hg or Tl can be too wide as well as too narrow."], "caution": "Some of these results are doubtful; see the notes after them.", "structure": {"cell": {"a": 12.329, "b": 15.305, "c": 7.655}, "sites": [["La", "4a", 0, 0.0986, 0], ["La", "8b", 0.1804, 0.4017, 0.1098], ["As", "4a", 0, 0.3186, 0.6358], ["Te", "4a", 0, 0.2674, 0.2751], ["Te", "4a", 0, 0.4818, 0.8456], ["Te", "8b", 0.163, 0.2427, 0.8055], ["Te", "8b", 0.1633, 0.0344, 0.3048]], "relaxed_in": "r²SCAN+rVV10", "starting_structure": "a guess, made by putting other elements into a known structure and scaling its cell"}, "values": {"refractive_index_at_long_wavelengths": 3.23, "electronic_permittivity": 10.4, "refractive_index_at_589_nm": 3.86, "refractive_index_at_589_nm_by_polarisation": {"along a": 3.88, "along b": 3.04, "along c": 4.54}, "birefringence_at_long_wavelengths": 0.289, "birefringence_at_589_nm": 1.493, "abbe_number": null, "onset_of_direct_absorption_at_1_per_μm_eV": 1.26, "onset_above_band_gap_eV": 0.18, "onset_of_direct_absorption_at_10_per_μm_eV": 1.74, "direct_absorption_at_589_nm_per_μm": 19, "efficiency_of_an_ideal_solar_cell_0.5_μm_thick_by_direct_absorption_percent": 27.2}, "ground_state": {"method": "r²SCAN+rVV10", "program": "dft", "energy_above_hull_meV_per_atom": 156, "magnetic_order": "none"}, "notes_on_the_results": {"notes": ["Every transition is moved up by 0.26 eV, which makes the least direct gap 1.17 eV, as in HSE06. The band gap in HSE06 is 1.08 eV, and without phonons nothing is absorbed between the two.", "The transition across r²SCAN+rVV10's least direct gap, at the zone-boundary point k = (0, 1, 0), is weak: its Kane energy 2|p|²/m is 0.02 eV, as a mean over polarisations (0.00 along a, 0.00 along b and 0.06 along c). The first transition at that point whose mean Kane energy is 1 eV or more lies 1.23 eV higher.", "Some polarisation reaches 1 per μm at 1.21 eV, and at 1.52 eV all of them do, a spread of 0.30 eV. By axis, it is first reached at 1.52 eV along a, 1.32 eV along b and 1.21 eV along c.", "Up to 8 eV, the mean ε₂, smoothed by 0.1 eV, has peaks of 9.9 at 2.3 eV, 11 at 3.2 eV and 10 at 4.9 eV.", "Light of 589 nm lies above the direct gap, so the index there is the real part of a complex one, which we haven't tested and which can change fast with the wavelength. The mean index doesn't rise from 656 nm to 486, where it is 3.86 and 3.34, so it has no Abbe number.", "Sunlight (AM1.5G) offers 44.7 mA/cm² above the band gap of 1.08 eV, of which a film 500 nm thick on a mirror, with no reflection at its front, absorbs 37.9 by direct transitions. With only the radiative loss of a perfect absorber with that gap, a film's efficiency would be 27.2%.", "Local fields, which are strong in a molecule or a molecular ion, would lower the index most along its bonds, and can halve the birefringence. If p, d or f levels of Te form a band edge, spin–orbit coupling mixes them, which can brighten a weak or forbidden transition, though not one that parity forbids, and can shrink the spread between polarisations. r²SCAN+rVV10 misplaces the f levels of La, so the transitions from or to them are unreliable.", "Spin–orbit coupling, which is left out, narrows the least direct gap by 0.06 eV, and may move the onsets by as much.", "The remaining notes are on the crystal's structure and ground state.", "The crystal's relaxation moved far from the starting structure."]}, "run_times": {"this_property": ["HSE06 single point with band energies (20 atoms, 16 k-points, bands at 3 k-points): 53 s on 32 vCPUs (AMD EPYC).", "r²SCAN+rVV10 single point with independent-particle optics (20 atoms, 54 k-points, 338 bands, k·p interpolation between the k-points): 1.7 min on 16 vCPUs (AMD EPYC).", "r²SCAN+rVV10 single point with independent-particle optics (20 atoms, 54 k-points, 1 k-point for the optics, 106 empty bands): 63 s on 16 vCPUs (AMD EPYC).", "Together these used 72 vCPU-minutes."]}}